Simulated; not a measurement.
{"title": "Ligand's substitution by a radical, on α-cristobalite SiO₂(101) with 4.9 single silanols per nm²: first SiCl₄ binds at O–H and loses Cl as HCl; and in this step the radical OH replaces the grafted group's Cl, which leaves as a radical", "sort": "ligand's substitution by a radical", "process": "Steps of this sort occur in a plasma's half-cycle of atomic layer deposition. These molecules and this surface are one of many combinations that were calculated for comparison, and need not be a working process.", "equation": "O–SiCl₃* + OH → O–SiCl₂(OH)* + Cl", "notation": "A star marks what is bound to the surface. The atoms before a grafted atom count the surface's hydrogens that its ligands have taken, and it may be bonded to more.", "surface": "α-cristobalite SiO₂(101) with 4.9 single silanols per nm², carrying the product of O–H* + SiCl₄ → O–SiCl₃* + HCl. Its Si atom is bonded to one O of the face's own", "molecules": ["SiCl₄, silicon tetrachloride", "OH, hydroxyl radical"], "series": [{"series": "on α-cristobalite SiO₂(101) with 4.9 single silanols per nm²: first MCl₄ binds at O–H and loses Cl as HCl; and in this step the radical OH replaces the grafted group's Cl, which leaves as a radical", "what_changes": "the central atom M", "here": "Si"}, {"series": "on α-cristobalite SiO₂(101) with 4.9 single silanols per nm²: first a precursor of Si binds at O–H and loses Cl as HCl; and in this step the radical OH replaces the grafted group's Cl, which leaves as a radical", "what_changes": "the rest of the precursor", "here": "SiCl₄"}, {"series": "on α-cristobalite SiO₂(101) with 4.9 single silanols per nm²: first SiCl₄ binds at O–H and loses Cl as HCl; and in this step the radical R replaces the grafted group's Cl, which leaves as a radical", "what_changes": "the radical R", "here": "OH"}], "method": {"slab": "The slab was cut from the bulk crystal, with two sheets of tetrahedra. Its lowest layers are held at the bulk's places, and their cut bonds are capped with H. Its top was annealed with the learned potential PET-MAD-S 1.6, and r²SCAN+rVV10 then chose among several forms. The cell has r²SCAN+rVV10's own lattice constants. For this record DFT relaxed all but the 40 held atoms of the slab's 115 (Si₃₃H₁₅O₆₄Cl₃), in a periodic cell of 12.86 by 12.86 Å at 99° (1.63 nm²) that is 27.5 Å high. Any DFT that went into making the slab beforehand, as for its lattice constants, was done in our DFT code, another plane-wave PAW code.", "dft": "Plane-wave PAW DFT in VASP 6.6.1, with a cutoff of 500 eV, the Γ point alone, Gaussian smearing of 0.01 eV and a dipole correction. Each gas is one molecule in a box, at the same cutoff. The PAW datasets are VASP's Cl_h, H_GW, O_GW_new and Si, whose projectors are applied in real space on slabs. Structures were converged on r²SCAN+rVV10's own forces, to 0.03 eV/Å unless a doubt says otherwise, by our optimiser, in which a learned potential only chooses the next point. Each energy is then a single point from a fresh start, with its total moment held at a whole number. Where a closed shell on a slab had orbitals that polarise easily, or a narrow gap, a start with opposed moments was tried too, and a triplet if that won, if the gap was narrow or, in r²SCAN+rVV10, if one atom had filled and empty levels close together. A molecule with a small gap was tried at other total moments. Other methods began from r²SCAN+rVV10's moments, and on a slab kept an open shell's total. The lowest state is given, and that search can miss a lower one. The values in HSE06-D3(BJ), rev-vdW-DF2 and RPBE are such single points on r²SCAN+rVV10's structures, and not those methods' own minima or saddles. RPBE has no dispersion term, so can put a state that dispersion binds, as it does a large adsorbed molecule, far too high. Short launches in RPBE start each run, seed its spins, and print the charges of r²SCAN+rVV10's orbitals, which they then hold still. Their energies and forces, of which VASP can warn, aren't used.", "search": "Paths were searched with the potential PET-MAD (PET-MAD-S 1.6, learned from r²SCAN without spin), with D3(BJ) added. From 3 choices of reacting atoms it relaxed 224 poses with the bonds half made, tried to climb from 38 of them to saddles, and drove the bonds from 20 other starts, and found 17 paths, repeats included. 5 of the lowest paths were then tried in DFT. The record gives one that runs downhill from the gas if there is one, and otherwise the lowest, preferring those without side reactions. Each saddle has a negative curvature in DFT, and was followed down on both sides. A lower path, or another reaction altogether, may exist. Any barrier between the gas and the path's start wasn't searched for in DFT.", "clusters": "A value “on a cluster” is the slab's in HSE06-D3(BJ), plus the named method's less HSE06-D3(BJ)'s on H2Cl3O2Si, which is cut from each structure around the reacting atoms, with H on its 1 cut bonds. A gas is its own cluster. Those runs are PySCF's, all-electron and scalar-relativistic (X2C), with density fitting and no counterpoise correction. The functionals are in x2c-TZVPPall with added diffuse functions, and the VV10 and rVV10 terms are evaluated on densities that were converged without them. CCSD(T) is on restricted Hartree–Fock orbitals in x2c-TZVPPall, with a frozen core, and without the empty natural orbitals that MP2 and HSE06 hardly fill. MP2 adds those orbitals and the step to x2c-QZVPPall with diffuse functions, without extrapolating. Whatever the cluster leaves out, such as most of a molecule's binding by dispersion, stays the hybrid's. As a test of the cut, the change from r²SCAN+rVV10 to HSE06-D3(BJ) in the reaction energy differs by 0.03 eV between cluster and slab, or 3% of that value. In six other cases, ωB97M-V's values on a cluster lay a mean 0.07 eV (6%) from its values on the whole slab in our DFT code, mostly binding more, and 0.19 eV (25%) for one adsorption.", "zero_point_terms": "They are harmonic, from the vibrations of 7 atoms at and around the reacting bonds, with all the others held. Each is for r²SCAN+rVV10's own states, and needn't suit a method whose value is between others. DFT's are from central differences of 0.03 Å, which soften the turning of an X–H, so that a free H₂'s or HF's reads up to about 200i cm⁻¹. "}, "known_errors": ["This sort of step hasn't been checked against measurements. Where 17 of our saddles' energies from the gas were set against experiments, mostly for small molecules on silicon and metals, r²SCAN+rVV10 was off by 0.38 eV on average (70% of their mean size), and too low in 16. On the same structures the error was 0.30 eV (55%) in rev-vdW-DF2, 0.28 eV (51%) in RPBE. These checks, and any counts of repeated searches, are from calculations in our DFT code, another code. On our DFT code's structures for 81 cases, VASP's barriers and energies differed from that code's by a mean 0.016 eV in r²SCAN+rVV10 (1.4% of their mean size), by 0.009 eV or less in HSE06-D3(BJ) and RPBE (under 1%), and by 0.031 eV in rev-vdW-DF2 (3%). In the 38 quickest of 64 cases that were repeated whole, r²SCAN+rVV10's values differed by a median 0.013 eV (1%). But three of those searches ended with another path or site, and had values up to fourfold, or 1.5 eV, apart.", "In 97 random steps of this kind, searched with one potential, a second search with twice the tries found a path more than 0.1 eV lower, or one with no barrier, in 16, where barriers averaged 0.9 eV. Three slower ones hadn't ended, and neither search can find a mechanism that wasn't among its routes.", "In our DFT code, a finer k-mesh moved barriers and reaction energies by under 0.01 eV on average (under 1%), and by 0.17 eV at most.", "Energies are electronic ones, extrapolated to no smearing, with no zero-point, thermal or entropy terms and no spin–orbit coupling. They hold for this slab and coverage, and the slab's size wasn't varied for this case."], "doubts": ["Some of these results are doubtful; see the notes after them."], "reacting_bonds": {"site_and_mechanism": "at the grafted Si", "bonds_to_form": ["Si112–O116"], "bonds_to_break": ["Si112–Cl115"]}, "outcome": "One saddle was found on the path. The path's largest rise is from the path's end to the products apart.", "values": [{"quantity": "barrier", "definition": "The energy of the saddle less that of the path's start.", "eV": {"r²SCAN+rVV10": 0.04, "CCSD(T) on a cluster": 0.2, "HSE06-D3(BJ)": 0.11, "rev-vdW-DF2": -0.05, "RPBE": 0.12, "ωB97M-V on a cluster": 0.13}, "agreement": "The slab's 3 methods with dispersion disagree on the sign, and span 0.16 eV.", "zero_point_term_to_add_eV": {"r²SCAN+rVV10": 0.03}}, {"quantity": "saddle's energy from the gas", "definition": "The energy of the saddle less that of the reactants apart. It's negative where the saddle lies below the gas's level.", "eV": {"r²SCAN+rVV10": -0.11, "CCSD(T) on a cluster": 0.17, "HSE06-D3(BJ)": 0.03, "rev-vdW-DF2": -0.25, "RPBE": 0.13, "ωB97M-V on a cluster": 0.05}, "agreement": "The slab's 3 methods with dispersion lie on both sides of zero, and span 0.28 eV, or 255% of r²SCAN+rVV10's value. RPBE, without dispersion, has the opposite sign to r²SCAN+rVV10. CCSD(T) on a cluster has the opposite sign to r²SCAN+rVV10. ωB97M-V on a cluster has the opposite sign to r²SCAN+rVV10.", "zero_point_term_to_add_eV": {"r²SCAN+rVV10": 0.07}}, {"quantity": "reverse barrier", "definition": "The energy of the saddle less that of the path's end.", "eV": {"r²SCAN+rVV10": 1.19, "CCSD(T) on a cluster": 1.5, "HSE06-D3(BJ)": 1.2, "rev-vdW-DF2": 1.18, "RPBE": 1.15, "ωB97M-V on a cluster": 1.29}, "agreement": "The slab's 3 methods with dispersion span 0.02 eV, or 2% of r²SCAN+rVV10's value.", "zero_point_term_to_add_eV": {"r²SCAN+rVV10": -0.04}}, {"quantity": "largest rise", "definition": "Each method's own largest rise from one state to a later one, between the reactants and the products, among the states that it calculated. In r²SCAN+rVV10 it's from the path's end to the products apart.", "eV": {"r²SCAN+rVV10": 0.4, "CCSD(T) on a cluster": 0.28, "HSE06-D3(BJ)": 0.31, "rev-vdW-DF2": 0.47, "RPBE": 0.15, "ωB97M-V on a cluster": 0.3}, "agreement": "The slab's 3 methods with dispersion span 0.16 eV, or 40% of r²SCAN+rVV10's value.", "zero_point_term_to_add_eV": {"r²SCAN+rVV10": 0.0}}, {"quantity": "adsorption energy", "definition": "The energy of the path's start less that of the reactants apart. It's negative where the gas binds, before it reacts. Only places near the reacting sites were searched.", "eV": {"r²SCAN+rVV10": -0.15, "CCSD(T) on a cluster": -0.03, "HSE06-D3(BJ)": -0.07, "rev-vdW-DF2": -0.2, "RPBE": 0.01, "ωB97M-V on a cluster": -0.08}, "agreement": "The slab's 3 methods with dispersion agree on the sign, and span 0.13 eV, or 87% of r²SCAN+rVV10's value.", "zero_point_term_to_add_eV": {"r²SCAN+rVV10": 0.04}}, {"quantity": "reaction energy", "definition": "The energy of the products apart less that of the reactants apart. It's negative where the step releases energy. The surface after was relaxed from this path's end, and may not be in its lowest form.", "eV": {"r²SCAN+rVV10": -0.89, "CCSD(T) on a cluster": -1.04, "HSE06-D3(BJ)": -0.86, "rev-vdW-DF2": -0.96, "RPBE": -0.87, "ωB97M-V on a cluster": -0.95}, "agreement": "The slab's 3 methods with dispersion agree on the sign, and span 0.10 eV, or 11% of r²SCAN+rVV10's value. RPBE, without dispersion, has the same sign as r²SCAN+rVV10.", "zero_point_term_to_add_eV": {"r²SCAN+rVV10": 0.12}}, {"quantity": "reaction energy to the lowest product found", "definition": "The same equation's energy, to the lowest product of a separate search over sites and conformers, which a learned potential proposed and DFT relaxed. No path to that product was calculated. This case's series take this value. Its route or site, before it relaxed: at the grafted Si. In it Si112 is bonded to O98, O116, Cl115 and Cl114; O116 is bonded to H117 and Si112.", "eV": {"r²SCAN+rVV10": -1.17, "HSE06-D3(BJ)": -1.11, "rev-vdW-DF2": -1.21, "RPBE": -1.05}, "agreement": "The slab's 3 methods with dispersion agree on the sign, and span 0.10 eV, or 9% of r²SCAN+rVV10's value. RPBE, without dispersion, has the same sign as r²SCAN+rVV10."}, {"quantity": "reaction energy before anything leaves", "definition": "The energy of the path's end less that of the reactants apart.", "eV": {"r²SCAN+rVV10": -1.3, "CCSD(T) on a cluster": -1.33, "HSE06-D3(BJ)": -1.17, "rev-vdW-DF2": -1.43, "RPBE": -1.02, "ωB97M-V on a cluster": -1.24}, "agreement": "The slab's 3 methods with dispersion agree on the sign, and span 0.26 eV, or 20% of r²SCAN+rVV10's value. RPBE, without dispersion, has the same sign as r²SCAN+rVV10.", "zero_point_term_to_add_eV": {"r²SCAN+rVV10": 0.12}}, {"quantity": "desorption energy of what leaves", "definition": "The energy of the products apart less that of the path's end. It includes the surface's relaxation afterwards, and no barrier to it was searched for.", "eV": {"r²SCAN+rVV10": 0.4, "CCSD(T) on a cluster": 0.28, "HSE06-D3(BJ)": 0.31, "rev-vdW-DF2": 0.47, "RPBE": 0.15, "ωB97M-V on a cluster": 0.3}, "agreement": "The slab's 3 methods with dispersion agree on the sign, and span 0.16 eV, or 40% of r²SCAN+rVV10's value. RPBE, without dispersion, has the same sign as r²SCAN+rVV10.", "zero_point_term_to_add_eV": {"r²SCAN+rVV10": 0.0}}], "rate_constants": {"about": "log₁₀ of rates in s⁻¹ over one saddle at one site, by harmonic transition-state theory. Each takes its method's energies, and r²SCAN+rVV10's quantum vibrations of the atoms that the zero-point terms cover, with those under 50 cm⁻¹ raised to that. The spread is that of the methods with dispersion. It isn't the whole error, since tunnelling, other paths, anharmonic motion and the other atoms' entropy are left out. None is given where a barrier is too low for the theory, or from a molecule that the method binds by under 3kT. They haven't been checked against measurements, and aren't rates of growth or etching.", "tables": [{"of": "From the gas over the saddle. It's for a free site and an ideal gas at 1 Torr, and holds while adsorbed molecules mostly desorb again. None is given where they would mostly fill the site.", "rates": [{"celsius": 100, "log10_per_second": {"r²SCAN+rVV10": 3.5, "CCSD(T) on a cluster": -0.2, "HSE06-D3(BJ)": 1.6, "rev-vdW-DF2": null, "RPBE": 0.3, "ωB97M-V on a cluster": 1.4}}, {"celsius": 200, "log10_per_second": {"r²SCAN+rVV10": 3.4, "CCSD(T) on a cluster": 0.5, "HSE06-D3(BJ)": 1.9, "rev-vdW-DF2": 4.9, "RPBE": 0.8, "ωB97M-V on a cluster": 1.7}, "spread_in_decades": 4.4}, {"celsius": 300, "log10_per_second": {"r²SCAN+rVV10": 3.3, "CCSD(T) on a cluster": 0.9, "HSE06-D3(BJ)": 2.1, "rev-vdW-DF2": 4.6, "RPBE": 1.2, "ωB97M-V on a cluster": 1.9}, "spread_in_decades": 3.7}, {"celsius": 400, "log10_per_second": {"r²SCAN+rVV10": 3.3, "CCSD(T) on a cluster": 1.2, "HSE06-D3(BJ)": 2.3, "rev-vdW-DF2": 4.4, "RPBE": 1.5, "ωB97M-V on a cluster": 2.1}, "spread_in_decades": 3.2}]}, {"of": "From the path's start over the saddle. The molecule can desorb instead, so this doesn't rank gases by how readily they react. Another stretch of the step rises by more than this barrier, so the whole step can be slower.", "rates": [{"celsius": 100, "log10_per_second": {"r²SCAN+rVV10": 10.2, "CCSD(T) on a cluster": null, "HSE06-D3(BJ)": null, "rev-vdW-DF2": null, "RPBE": null, "ωB97M-V on a cluster": null}}]}, {"of": "Backwards from the path's end over the saddle. The molecule can desorb instead, so this doesn't rank gases by how readily they react.", "rates": [{"celsius": 100, "log10_per_second": {"r²SCAN+rVV10": -3.5, "CCSD(T) on a cluster": -7.6, "HSE06-D3(BJ)": -3.7, "rev-vdW-DF2": -3.3, "RPBE": -2.9, "ωB97M-V on a cluster": -4.9}, "spread_in_decades": 4.3}, {"celsius": 200, "log10_per_second": {"r²SCAN+rVV10": -0.2, "CCSD(T) on a cluster": -3.4, "HSE06-D3(BJ)": -0.3, "rev-vdW-DF2": -0.1, "RPBE": 0.3, "ωB97M-V on a cluster": -1.3}, "spread_in_decades": 3.3}, {"celsius": 300, "log10_per_second": {"r²SCAN+rVV10": 2.0, "CCSD(T) on a cluster": -0.7, "HSE06-D3(BJ)": 1.9, "rev-vdW-DF2": 2.1, "RPBE": null, "ωB97M-V on a cluster": 1.0}, "spread_in_decades": 2.8}, {"celsius": 400, "log10_per_second": {"r²SCAN+rVV10": 3.5, "CCSD(T) on a cluster": 1.2, "HSE06-D3(BJ)": 3.4, "rev-vdW-DF2": 3.6, "RPBE": null, "ωB97M-V on a cluster": 2.7}, "spread_in_decades": 2.4}]}]}, "notes": ["In the potential, 5 of the 17 paths that were found reached the product with no saddle.", "HSE06-D3(BJ)'s exact exchange is on VASP's coarser grid (PRECFOCK = Fast). "], "states": {"about": "All of these are r²SCAN+rVV10's, unless a key names another method. An atom's number is its place in the cell, and a bonded neighbour is any atom within about 1.3 times the sum of the covalent radii, which at a saddle can be a mere contact. Energies count from the surface before the step, with any arriving gas far away. An imaginary wavenumber is from DFT's curvature along a direction that the optimiser's model gave, so its size is roughly a lower limit. Stiff vibrations are the harmonic ones above 1300 cm⁻¹, of the atoms around the reacting bonds alone. An atom's moment is that within its Voronoi cell. A slab's gap and edges are those of the whole thin slab at its k-points, surface states and underside included, so they aren't the material's own. Where a molecule has no bound empty level, its LUMO is a state of its box. The dipole is the whole cell's, and is positive where its positive end is on top. Bader's charges are from VASP's smooth valence density, in basins that critic2 found, and in tests lay up to 0.23 e from those of our DFT code (about 6% of Si's, and 10% of H's). ", "in_order": [{"state": "the surface before the step", "is": "a minimum", "lengths_Å": {"Si112–Cl115": 2.02}, "bonded_neighbours_Å": {"Si112": "O98 1.60, Cl114 2.02, Cl115 2.02, Cl113 2.03", "Cl115": "Si112 2.02"}, "bader_charges_e": {"Si112": 3.0, "Cl115": -0.73}, "gap_eV": {"r²SCAN+rVV10": 6.62, "HSE06-D3(BJ)": 7.7}, "band_edges_from_the_vacuum_eV": {"r²SCAN+rVV10": {"highest_filled": -8.24, "lowest_empty": -1.61}, "HSE06-D3(BJ)": {"highest_filled": -9.14, "lowest_empty": -1.44}}, "dipole_e_Å": -0.12}, {"state": "the arriving gas", "is": "a molecule of HO", "stiff_vibrations_per_cm": [3693], "bonded_neighbours_Å": {"O116": "H117 0.97"}, "bader_charges_e": {"O116": -0.61}, "moments_muB": {"molecule": 1.0, "O116": 0.95}, "homo_lumo_gap_eV": {"r²SCAN+rVV10": 2.33, "HSE06-D3(BJ)": 4.09}}, {"state": "the path's start", "is": "a minimum", "energy_eV": -0.15, "lengths_Å": {"Si112–O116": 3.12, "Si112–Cl115": 2.04}, "stiff_vibrations_per_cm": [3681], "bonded_neighbours_Å": {"Si112": "O98 1.61, Cl114 2.01, Cl113 2.03, Cl115 2.04", "Cl115": "Si112 2.04", "O116": "H117 0.97"}, "bader_charges_e": {"Si112": 3.0, "Cl115": -0.68, "O116": -0.67, "sum over the atoms from the gas": -0.06}, "moments_muB": {"cell": 1.0, "O116": 0.89}, "gap_eV": {"r²SCAN+rVV10": 2.4, "HSE06-D3(BJ)": 4.11}, "dipole_e_Å": -0.04}, {"state": "the saddle", "is": "a saddle", "energy_eV": -0.11, "lengths_Å": {"Si112–O116": 2.48, "Si112–Cl115": 2.06}, "angles_deg": {"Cl115–Si112–O116": 64}, "stiff_vibrations_per_cm": [3680], "bonded_neighbours_Å": {"Si112": "O98 1.62, Cl114 2.02, Cl113 2.04, Cl115 2.06", "Cl115": "Si112 2.06", "O116": "H117 0.97"}, "bader_charges_e": {"Si112": 2.99, "Cl115": -0.6, "O116": -0.73}, "moments_muB": {"cell": 1.0, "O116": 0.79, "Cl115": 0.19}, "gap_eV": {"r²SCAN+rVV10": 2.4, "HSE06-D3(BJ)": 3.9}, "dipole_e_Å": 0.05}, {"state": "the path's end", "is": "a minimum", "energy_eV": -1.3, "lengths_Å": {"Si112–O116": 1.61, "Si112–Cl115": 4.4}, "stiff_vibrations_per_cm": [3765], "bonded_neighbours_Å": {"Si112": "O116 1.61, O98 1.62, Cl113 2.03, Cl114 2.03", "Cl115": "none", "O116": "H117 0.96, Si112 1.61"}, "bader_charges_e": {"Si112": 3.09, "Cl115": -0.14, "O116": -1.49}, "moments_muB": {"cell": 1.0, "Cl115": 0.79, "O107": 0.18}, "gap_eV": {"r²SCAN+rVV10": 1.67, "HSE06-D3(BJ)": 2.88}, "dipole_e_Å": -0.24}, {"state": "the surface after the step", "is": "a minimum", "lengths_Å": {"Si112–O116": 1.63}, "stiff_vibrations_per_cm": [3747], "bonded_neighbours_Å": {"Si112": "O98 1.61, O116 1.63, Cl113 2.02, Cl114 2.03", "O116": "H117 0.97, Si112 1.63"}, "bader_charges_e": {"Si112": 3.09, "O116": -1.47}, "gap_eV": {"r²SCAN+rVV10": 6.56, "HSE06-D3(BJ)": 7.64}, "band_edges_from_the_vacuum_eV": {"r²SCAN+rVV10": {"highest_filled": -8.18, "lowest_empty": -1.62}, "HSE06-D3(BJ)": {"highest_filled": -9.11, "lowest_empty": -1.48}}, "dipole_e_Å": -0.11}, {"state": "the leaving gas", "is": "an atom of Cl", "bonded_neighbours_Å": {"Cl115": "none"}, "bader_charges_e": {"Cl115": 0.0}, "moments_muB": {"molecule": 1.0, "Cl115": 1.0}}]}, "structures": {"about": "Positions in Å of the reacting groups and the atoms that hold them, with the vacuum along +z. The slab is periodic in its plane, so two bonded atoms may be printed a cell apart. The minima and saddles are r²SCAN+rVV10's.", "the path's start": "O98 1.32 11.26 13.81; Si112 1.31 10.88 15.37; Cl113 1.96 12.52 16.37; Cl114 2.48 9.29 15.73; Cl115 -0.63 10.49 15.87; O116 0.54 10.04 18.27; H117 -0.03 10.73 18.67", "the saddle": "O98 1.31 11.24 13.82; Si112 1.24 10.83 15.39; Cl113 1.89 12.52 16.33; Cl114 2.45 9.23 15.63; Cl115 -0.77 10.45 15.66; O116 0.57 10.20 17.69; H117 0.18 10.98 18.12", "the path's end": "O98 1.27 11.22 13.79; Si112 0.76 10.83 15.27; Cl113 1.29 12.34 16.51; Cl114 1.70 9.12 15.84; Cl115 -1.65 7.15 15.61; O116 -0.85 10.71 15.37; H117 -1.33 10.05 14.85"}, "notes_on_the_results": {"doubts": ["One of the potential's lowest adsorbed complexes reacted as DFT relaxed it, by this step or another, so there may be a way with no barrier, or a deeper well before the saddle."]}, "run_times": ["search for the lowest product with the learned potential PET-MAD and D3(BJ), 2 runs (117 atoms): 543 to 623 s each on 16 vCPUs (AMD EPYC, Intel Xeon).", "first guesses at the step's saddles with the learned potential PET-MAD and D3(BJ) (117 atoms): 446 s on 16 vCPUs (Intel Xeon).", "relaxations with a learned potential, and not DFT (115 atoms): 32 s on one shared H100.", "checks of the proposed structures with the learned potential PET-MAD and D3(BJ) (117 atoms): 29 s on 8 vCPUs (Intel Xeon).", "search for the step's paths with the learned potential PET-MAD and D3(BJ) (117 atoms): 5,738 s on 16 vCPUs (AMD EPYC).", "single points of a molecule or a capped cluster in HSE06-D3(BJ), ωB97M-V, r²SCAN+rVV10, in a triple-zeta basis, in PySCF, 7 runs (1 to 8 atoms): 10 to 159 s each on 8 vCPUs (AMD EPYC, Intel Xeon).", "CCSD(T) of a molecule or a capped cluster in a triple-zeta basis, with MP2 in a quadruple-zeta one, in PySCF, 4 runs (1 to 7 atoms): 10 to 43 s each on 8 vCPUs (AMD EPYC, Intel Xeon).", "CCSD(T) of a molecule or a capped cluster in a triple-zeta basis, with MP2 in a quadruple-zeta one, in PySCF, 3 runs (8 atoms): 462 to 529 s each on 16 vCPUs (AMD EPYC, Intel Xeon)."]}